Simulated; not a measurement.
{"property": "core-level binding energies and their shifts (XPS)", "surface": "α-cristobalite SiO₂(101) with 4.9 single silanols per nm²", "species": "GaMe3 (trimethylgallium), adsorbed whole. Its Ga is bonded to 1 O of the surface.", "structure_from": "r²SCAN+rVV10 in our DFT code relaxed it, after a search with a learned potential. It's the lowest structure found in which the adsorbate stays whole, and its reactions, which may lead lower, weren't searched for. In that functional it lies at -0.81 eV from the clean slab and the free adsorbate.", "series": ["Core levels after adsorption of compounds of Ga on α-cristobalite SiO₂(101) with 4.9 single silanols per nm², changing the ligands", "Core levels after adsorption of the compounds MMe3 on α-cristobalite SiO₂(101) with 4.9 single silanols per nm², changing the central atom M", "Core levels after adsorption of GaMe3 on hydroxylated crystalline oxides, changing the oxide", "Core levels after adsorption of GaMe3 on hydroxylated SiO₂, changing its form and face", "Core levels after adsorption of GaMe3 on the metals, nitrides and oxides that meet in selective deposition, changing the surface", "Core levels after adsorption of GaMe3 on α-cristobalite SiO₂(101), changing how the surface is ended"], "slab": "The slab was cut from the bulk crystal, with two sheets of tetrahedra. Its lowest layers are held at the bulk's places, and their cut bonds are capped with H. Its top was annealed with the learned potential PET-MAD-S 1.6, and r²SCAN+rVV10 then chose among several forms. Here its cell has 64 O, 32 Si, 25 H, Ga and 3 C in all, on 1.63 nm², which makes 0.61 of the added species per nm².", "definition": "A binding energy is the energy that takes one electron out of that atom's core shell, with the other electrons relaxed and the nuclei held, as in the main line of an X-ray photoelectron spectrum (XPS). It counts from the clean face's vacuum level, with the substrate's own lines held where they are on the clean face, as spectra are aligned in practice. A measured spectrum counts from the sample's Fermi level, and so lies several eV lower, so it's the distances between the lines here, the substrate's included, that compare with one. A shift is this line less the other, so that a positive one is a higher binding energy. Its initial-state part is the change in the depth of the shell's Kohn–Sham level without a hole, and its final-state part is the rest, which is negative where the hole is better screened. Satellites, multiplets and vibrations are left out.", "method": "Plane-wave PAW DFT in VASP 6.6.1, in r²SCAN, HSE06 and PBEsol, all on that one structure, with a cutoff of 450 eV, real-space projectors, Gaussian smearing of 0.05 eV, the Γ point, and the Coulomb kernel cut off across the vacuum. The PAW files are O, Si_GW, H, Ga_d and C. Each energy is the difference of two self-consistent total energies, with and without the hole (ΔSCF). The hole is spherical and has no spin, and the rest of the core is frozen. The runs have no spin. The electron leaves the slab. Our own classical correction turns the thin slab, with a hole in every cell, into a thick solid with one hole. It treats the hole as a charge in a layered dielectric (after Komsa and Pasquarello, Phys. Rev. Lett. 110, 095505, 2013), whose permittivity is the slab's own answer to a field in r²SCAN. With a hole the bands' fillings are held, with few or no empty bands, so VASP's warnings of too few bands and of their order are expected. The energy is minimised until a step gains under 3 meV, or for at most 16 steps (twice, if those still gain over 30), in PBEsol from the ground state's orbitals, and then in each other functional from the last one's. That aims at the state which grows out of the ground state, though where the hole pulls an empty level down, electrons can drift into it. Charges are Bader's, from critic2, and count the hole's own. They're only a rough guide to a shift, since a hole makes its atom's basin swell, and the border between two atoms of one element moves easily. So a species' gain of Bader electrons overstates what the hole draws from the slab, most of all where its atom is bonded to the surface. A bond here is a distance within about 0.4 Å of the sum of two covalent radii.", "scale": "The calculation gives only differences, so each functional is made to match one measured line of each element, which no shift depends on: Ga 2p3/2 at 1116.4 eV from the Fermi level in gallium (as given by the X-Ray Data Booklet), with HSE06 made to match r²SCAN on GaMe3 gas instead; C 1s at 290.84 eV in CH4 gas (as given by Wang and Chong, 2025); O 1s at 539.9 eV in H2O gas (as given by Ozaki et al., 2016); Si 2p3/2 at 107.1 eV in SiH4 gas (our estimate from the 107.3 eV that Ozaki et al., 2016 give for Si 2p, which we take for the doublet's centre). ", "known_errors": "Our lab check was on OH, water and small molecules on oxides, half of them on TiO₂. r²SCAN missed 14 measured shifts between two lines of one element in one sample by 0.30 eV on average, or 11% of their mean size (HSE06 by 0.31 eV and PBEsol by 0.29 eV), and by 1.1 at most, and had the right sign in 14 of the 14 of 0.2 eV or more. It missed 4 distances between lines of unlike elements by 0.34 eV on average, or 0.16% (HSE06 by 0.26 eV and PBEsol by 0.53 eV), and by 0.5 at most. That met our own marks. It had no case like this one, with such a species on this sort of substrate, so these values' errors may be larger. The scale of Ga is set in a metallic crystal, and carries over to other materials less well. On such scales r²SCAN's binding energies of gases were off from measurements by -0.1 to +0.1 eV for Sn, -1.2 to -0.3 eV for Ti, -1.1 to -0.3 eV for Cr, +0.3 to +0.4 eV for Fe and +0.2 to +0.9 eV for Co (at most 0.3%), and no other element was tested. A distance between such a line and another element's has that error too, and shifts between like compounds should be surer. On the molecules by which we chose the PAW files, r²SCAN's shifts differed on average from those of all-electron PySCF, whose whole core relaxes, by 0.04 eV for Ga (2%; 4 molecules; 0.29 eV in the final-state part alone), 0.05 eV for C (1%; 10 molecules; 0.03 eV in the final-state part alone), 0.03 eV for O (2%; 8 molecules; 0.05 eV in the final-state part alone) and 0.18 eV for Si (7%; 6 molecules; 0.11 eV in the final-state part alone). In tests on a few insulators and semiconductors, a line moved by 0.03 eV on average and 0.16 at most with the holes twice as far apart, at the same coverage (21 holes, in PBEsol); by 0.03 eV on average and 0.10 at most with a thicker slab (9 holes, in PBEsol); by 0.01 eV on average and 0.08 at most with a finer k-mesh (15 holes, in PBEsol); by 0.03 eV on average and 0.13 at most with a cutoff of 600 eV and exact projectors (9 holes, in r²SCAN). Between our thin slabs of one compound, the distance of the substrate's own lines from each other varies by up to about 0.4 eV (0.7 in SrTiO₃). No shift of a surface species from a free molecule was checked against measurements, and such a one also has the error of the face's vacuum level. The lines are for this coverage, and include the field of the species in the other cells. In three PBEsol tests outside metals, a quarter of the coverage moved a line by 0.14 to 0.37 eV, or 14 to 27% of the species' change to the vacuum level. A line also depends on its structure: bonds 0.02 Å shorter moved one molecule's Hf 4f by 0.22 eV.", "substrate": {"about": "Its own lines are of a hole on one atom near the clean slab's middle, which is only 4 Å under its outermost atoms, moved by their initial-state shifts to the mean of that element's atoms there.", "binding_energy_eV": {"Si 2p3/2": {"r²SCAN": 108.64, "HSE06": 108.69, "PBEsol": 108.4}, "O 1s": {"r²SCAN": 537.97, "HSE06": 537.95, "PBEsol": 537.94}}, "electronic_permittivity_in_the_slab's_middle_in_r²SCAN": 2.2, "change_of_the_vacuum_level_from_the_clean_face's_in_r²SCAN_eV": -0.01}, "lines": [{"line": "Ga 2p3/2", "atom": "Ga1", "which_is": "Ga in GaMe3, bonded to 3 C, and to O of the surface", "atoms_like_it_with_itself": 1, "bond_lengths_ang": {"C": [1.97, 1.97, 1.98], "surface O": [2.26]}, "height_over_the_clean_face's_outermost_heavy_atom_ang": 1.6, "binding_energy_eV": {"r²SCAN": 1121.96, "HSE06": 1121.95, "PBEsol": 1121.83}, "shifts": [{"from": "free GaMe3's Ga bonded to 3 C", "eV": {"r²SCAN": -1.2, "HSE06": -1.21, "PBEsol": -1.24}, "initial-state_part_in_r²SCAN_eV": -0.45, "final-state_part_in_r²SCAN_eV": -0.75}], "in_r²SCAN": {"bader_charge_without_and_with_the_hole_e": [1.32, 1.6], "species'_gain_of_bader_electrons_with_the_hole": 0.1, "correction_for_the_hole's_images_already_included_eV": 2.23}}, {"line": "C 1s", "atom": "C2", "which_is": "C in GaMe3, bonded to 3 H and Ga", "atoms_like_it_with_itself": 3, "bond_lengths_ang": {"H": [1.09, 1.09, 1.09], "Ga": [1.97]}, "height_over_the_clean_face's_outermost_heavy_atom_ang": 2.8, "binding_energy_eV": {"r²SCAN": 288.81, "HSE06": 288.82, "PBEsol": 288.88}, "shifts": [{"from": "free GaMe3's C bonded to 3 H and Ga", "eV": {"r²SCAN": -0.77, "HSE06": -0.77, "PBEsol": -0.79}, "initial-state_part_in_r²SCAN_eV": -0.17, "final-state_part_in_r²SCAN_eV": -0.6}], "in_r²SCAN": {"bader_charge_without_and_with_the_hole_e": [-0.4, -1.21], "species'_gain_of_bader_electrons_with_the_hole": 0.07, "range_of_the_like_atoms'_initial-state_shifts_from_this_one_eV": [-0.07, 0.13], "correction_for_the_hole's_images_already_included_eV": 2.32}}, {"line": "O 1s", "atom": "O3", "which_is": "surface O bonded to H and Si, and to Ga of the species", "atoms_like_it_with_itself": 1, "bond_lengths_ang": {"H": [0.97], "Si": [1.65], "species Ga": [2.26]}, "hydrogen_bonds": ["donated to O, 2.26 Å from the H"], "height_over_the_clean_face's_outermost_heavy_atom_ang": -0.2, "binding_energy_eV": {"r²SCAN": 538.78, "HSE06": 538.77, "PBEsol": 538.69}, "shifts": [{"from": "the substrate's own line", "eV": {"r²SCAN": 0.81, "HSE06": 0.82, "PBEsol": 0.75}, "initial-state_part_in_r²SCAN_eV": 0.66, "final-state_part_in_r²SCAN_eV": 0.15}], "in_r²SCAN": {"bader_charge_without_and_with_the_hole_e": [-1.49, -0.91], "correction_for_the_hole's_images_already_included_eV": 2.06}}], "agreement_of_the_functionals": {"shifts_whose_sign_they_agree_on": 3, "shifts_whose_sign_they_disagree_on": 0, "their_mean_span": "0.05 eV, or 5% of the shifts' mean size"}, "clean_face's_top_atoms'_binding_energies_in_r²SCAN_eV": ["O bonded to H and Si, 0.3 Å deep: 538.52", "O bonded to 2 Si, 1.3 Å deep: 538.13", "O bonded to 2 Si, 1.9 Å deep: 538.04", "O bonded to 2 Si, 2.9 Å deep: 537.98"], "structure": {"about": "In Å, with z along the outward normal. The atoms with lines are numbered, and the rest of the species and the slab's nearest atoms follow.", "cell_ang": [[12.857, 0.0, 0.0], [-2.052, 12.692, 0.0], [0.0, 0.0, 22.0]], "atoms": ["Ga1 0.00 0.00 0.00", "C2 1.60 0.27 1.12", "O3 1.18 0.42 -1.88", "C -1.28 1.50 -0.17", "H -0.76 2.32 -0.67", "H -1.61 1.85 0.81", "H -2.16 1.20 -0.75", "C -0.64 -1.82 -0.40", "H -1.29 -2.15 0.42", "H 0.17 -2.54 -0.49", "H -1.23 -1.85 -1.32", "H 2.37 -0.47 0.91", "H 2.04 1.26 0.97", "H 1.35 0.19 2.18", "H 2.10 0.56 -1.60", "Si 0.95 -0.12 -3.42", "H -2.33 3.23 -1.26", "O 0.84 4.13 -1.54", "O 1.79 -1.48 -3.60", "O 1.47 1.00 -4.45", "O -0.60 -0.47 -3.64", "O -2.68 3.78 -1.98", "O -3.12 -0.61 -2.96", "O 0.64 -3.82 -2.96", "O -1.94 1.72 -3.53", "H 1.62 3.91 -1.03", "O -1.95 -3.93 -3.39", "H -4.16 -2.98 -1.26", "O 4.34 0.83 -1.64", "Si -2.06 0.16 -3.90", "Si -2.81 3.08 -3.43", "H 4.77 0.00 -1.41", "O 3.45 2.45 -3.40", "O -0.99 -5.54 -1.63", "Si 2.26 2.42 -4.50", "Si -0.64 -4.81 -3.04", "O -4.74 -2.29 -1.59"]}, "run_times": ["the ground state of a slab in VASP, in PBEsol and then r²SCAN and then HSE06, with its answer to a field (125 atoms): 1,526 s on 16 vCPUs (AMD EPYC).", "a core hole of a slab in VASP, in PBEsol and then r²SCAN and then HSE06, 3 runs (125 atoms): 725 to 1,026 s each on 16 vCPUs (AMD EPYC, Intel Xeon)."]}